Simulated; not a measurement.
{"formula": "NaHgAuSe2", "space_group": "Pccm", "property": "Bader charges", "method": {"name": "r²SCAN+rVV10, with Bader's analysis of the density", "program": "our DFT code", "known_error": "In our tests on over 100 crystals, our DFT code's and VASP's mean charges of an element differed by 0.01 e in the median, and by about 0.3 e at most, in perchlorates, where our DFT code's match a calculation with all the electrons."}, "notes": ["A Bader charge is not an oxidation state: in a salt it's usually smaller, and in an alloy it also counts how the atoms share the space.", "Our own script averages the atoms' charges, and gives any maximum of the density on a bond between two like atoms of a non-metal or metalloid to those atoms.", "The values leave out spin–orbit coupling.", "The remaining notes are on the crystal's structure and ground state.", "The gap in r²SCAN+rVV10 is typically 20 to 30% too narrow, by our tests."], "values": {"mean_charges_e": {"Na": 0.85, "Hg": 0.46, "Au": -0.22, "Se": -0.54}, "mean_basin_volumes_Å3": {"Na": 9.4, "Hg": 25.6, "Au": 30.7, "Se": 30.7}}, "structure": {"cell": {"a": 5.133, "b": 6.685, "c": 7.413}, "sites": [["Na", "2e", 0, 0, 0.25], ["Hg", "2h", 0.5, 0.5, 0.25], ["Au", "2d", 0.5, 0, 0], ["Se", "4q", 0.2223, 0.2948, 0]], "relaxed_in": "r²SCAN+rVV10", "starting_structure": "a calculated one from the Alexandria database"}, "ground_state": {"method": "r²SCAN+rVV10", "program": "our DFT code", "energy_above_hull_meV_per_atom": 44, "magnetic_order": "none"}, "notes_on_the_results": {"notes": ["The remaining notes are on the crystal's structure and ground state.", "The crystal's relaxation began in space group P2/c with 10 atoms in the primitive cell, and ended within 0.03 Å of the higher symmetry of space group Pccm."]}, "run_times": {"this_property": ["Our DFT code, r²SCAN+rVV10 single point with Bader charges (10 atoms, 144 k-points): 52 s on 4 vCPUs (Intel Xeon)."]}}